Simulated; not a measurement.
{"material": "amorphous Hf₀.₉Ti₀.₁O₂ on monolayer WSe₂", "family": "amorphous insulators on monolayer channels", "design": {"channel": "WSe2", "host": "Hf", "guest": "Ti", "share": 0.1, "nitrogen": 0}, "what": "one cell of amorphous Hf₀.₉Ti₀.₁O₂", "formula": "Hf30Ti3O66", "method": "Quenched from the melt with the learned potential PET-MAD, which also gave the vibrations, and relaxed with its cell in r²SCAN (our DFT code). The gap with vibrations is from one snapshot, so its difference from the gap at rest is noisy. A gap is at Γ. It passes over one filled level for every 20 anions, and up to as many empty ones that are spread over fewer than ten atoms. The optical permittivity is from r²SCAN in VASP.", "check_against_measurements": {"summary": "This method failed its check, against 20 barriers for holes by photoemission on MoS₂ and WS₂ of one or more layers. A change of insulator was 1.31 eV off (root mean square), where 0.5 was allowed and predicting no change gives 1.28. The values were 1.0 eV off, and the worst, one each of TiO₂ and ZnO, 2.5 eV. Three changes of channel on silica were 0.95 eV off, against 0.57. Six conduction edges by internal photoemission were from 0.4 eV too low to 1.4 eV too high. These figures are from before hydrogen was tethered to the anions in the melt. The channel's gap, which the barrier for electrons subtracts, is unchecked, as are the density, the permittivity and the bonds.", "properties": {}}, "caveats": ["By our own rule, a cell is partly crystallised if its cations' strongest Bragg peak is over half a perfect crystal's. Glassy ones have 0.15 to 0.4 of it, and some lie between.", "The hybrid's gaps of these glasses can miss those of real films by about 2 eV either way. Silica's is 9.9 eV against a measured 8.9 (Afanas'ev and Stesmans, 2000)."], "quench_ps": 14.1, "partly_crystallised": false, "density_g_cm3": 8.741, "optical_permittivity_zz": 4.248, "gap_ev": {"r2scan": 3.97, "hse06": 5.218, "dielectric_dependent_pbe0": 5.845, "dielectric_dependent_pbe0_with_vibrations": 5.8}, "cations": {"Hf": {"anions_around": 6.5, "median_bond_angstrom": 2.112}, "Ti": {"anions_around": 5.333, "median_bond_angstrom": 1.915}}, "largest_force_left_ev_angstrom": 0.033, "structure_from_learned_potential": {"lattice_angstrom": [[10.759, 0.0, 0.0], [0.0, 10.759, 0.0], [0.0, 0.0, 10.759]], "sites_fractional": [["O", 0.2917, 0.0942, 0.3872], ["Hf", 0.1824, 0.9607, 0.4836], ["Hf", 0.1414, 0.3371, 0.9654], ["O", 0.0772, 0.7824, 0.5064], ["O", 0.0377, 0.0753, 0.5328], ["O", 0.5001, 0.2883, 0.8597], ["O", 0.6527, 0.4979, 0.1372], ["Hf", 0.5937, 0.4504, 0.7824], ["O", 0.9349, 0.9527, 0.7103], ["O", 0.3349, 0.7111, 0.7175], ["Hf", 0.0545, 0.607, 0.4408], ["O", 0.6343, 0.6808, 0.444], ["O", 0.417, 0.0773, 0.8233], ["O", 0.2541, 0.6322, 0.0687], ["O", 0.0824, 0.6953, 0.7934], ["Hf", 0.7959, 0.4506, 0.028], ["O", 0.8188, 0.0991, 0.2305], ["O", 0.2163, 0.478, 0.8785], ["Hf", 0.4769, 0.3874, 0.0657], ["O", 0.5293, 0.7171, 0.2321], ["O", 0.832, 0.2263, 0.4559], ["Hf", 0.5898, 0.5369, 0.3164], ["O", 0.8047, 0.7715, 0.9638], ["O", 0.046, 0.2255, 0.3355], ["Hf", 0.6793, 0.8356, 0.3484], ["O", 0.2379, 0.123, 0.6182], ["O", 0.2528, 0.3433, 0.3897], ["O", 0.4498, 0.4212, 0.6639], ["Hf", 0.904, 0.1605, 0.0478], ["O", 0.6023, 0.1499, 0.3761], ["Hf", 0.3244, 0.6245, 0.8932], ["Ti", 0.86, 0.832, 0.1104], ["O", 0.4055, 0.6254, 0.4306], ["O", 0.4699, 0.5189, 0.9245], ["O", 0.3542, 0.876, 0.4995], ["O", 0.9497, 0.9747, 0.077], ["O", 0.5697, 0.2622, 0.1492], ["Hf", 0.7664, 0.9415, 0.6609], ["O", 0.0126, 0.4251, 0.4839], ["O", 0.3085, 0.8366, 0.183], ["O", 0.4965, 0.0398, 0.0363], ["Hf", 0.3648, 0.238, 0.7166], ["Hf", 0.3406, 0.457, 0.511], ["O", 0.4763, 0.7651, 0.9608], ["O", 0.634, 0.9288, 0.8073], ["Hf", 0.4607, 0.043, 0.4563], ["Hf", 0.9025, 0.3667, 0.3351], ["O", 0.9538, 0.3372, 0.9437], ["Hf", 0.9034, 0.6435, 0.8226], ["Ti", 0.1714, 0.7422, 0.6621], ["O", 0.422, 0.4921, 0.2101], ["Hf", 0.1194, 0.2606, 0.523], ["O", 0.7187, 0.3374, 0.9007], ["O", 0.584, 0.8995, 0.5395], ["Hf", 0.1358, 0.945, 0.1302], ["O", 0.2179, 0.1994, 0.8565], ["O", 0.2871, 0.0694, 0.151], ["O", 0.8303, 0.7679, 0.2677], ["O", 0.9451, 0.1275, 0.8695], ["O", 0.1968, 0.5853, 0.5573], ["Hf", 0.0734, 0.5877, 0.1376], ["Hf", 0.2157, 0.229, 0.2318], ["O", 0.2041, 0.971, 0.9501], ["Hf", 0.6055, 0.1125, 0.865], ["O", 0.7334, 0.4311, 0.3824], ["Hf", 0.4822, 0.7405, 0.5661], ["O", 0.8572, 0.3252, 0.1559], ["Hf", 0.6476, 0.2904, 0.494], ["Hf", 0.8632, 0.2959, 0.7675], ["O", 0.7068, 0.3653, 0.6574], ["Hf", 0.6352, 0.098, 0.1877], ["Hf", 0.9181, 0.0674, 0.3838], ["Hf", 0.0749, 0.0662, 0.7437], ["O", 0.7873, 0.7565, 0.7198], ["O", 0.0765, 0.9703, 0.3153], ["O", 0.8009, 0.9424, 0.4615], ["O", 0.9408, 0.5718, 0.0055], ["Hf", 0.6397, 0.7481, 0.8581], ["O", 0.9541, 0.5448, 0.2815], ["O", 0.0191, 0.246, 0.6825], ["Hf", 0.3423, 0.661, 0.241], ["O", 0.0405, 0.7742, 0.1241], ["O", 0.4938, 0.1816, 0.5848], ["O", 0.1743, 0.6246, 0.3055], ["O", 0.7163, 0.5712, 0.8842], ["Hf", 0.4834, 0.8705, 0.1166], ["O", 0.9077, 0.4811, 0.7481], ["O", 0.6822, 0.8983, 0.1464], ["O", 0.7221, 0.1125, 0.01], ["O", 0.319, 0.2819, 0.0623], ["O", 0.1754, 0.9105, 0.6766], ["O", 0.09, 0.1702, 0.0951], ["O", 0.5103, 0.4044, 0.4269], ["Ti", 0.3176, 0.0934, 0.9703], ["O", 0.238, 0.3547, 0.6322], ["O", 0.5261, 0.9582, 0.2933], ["O", 0.1335, 0.4051, 0.1428], ["O", 0.5623, 0.6491, 0.7135], ["O", 0.7334, 0.1283, 0.7222]]}, "structure_after_r2scan": {"lattice_angstrom": [[10.733, 0.092, -0.001], [0.092, 10.958, 0.073], [-0.001, 0.073, 10.587]], "sites_fractional": [["O", 0.2883, 0.0936, 0.3886], ["Hf", 0.18, 0.9547, 0.4797], ["Hf", 0.1384, 0.3423, 0.9686], ["O", 0.0769, 0.7805, 0.503], ["O", 0.0409, 0.0714, 0.5333], ["O", 0.5025, 0.2855, 0.8613], ["O", 0.6537, 0.4972, 0.1401], ["Hf", 0.5949, 0.4515, 0.7815], ["O", 0.9383, 0.9527, 0.7205], ["O", 0.3352, 0.7099, 0.7161], ["Hf", 0.0519, 0.6054, 0.442], ["O", 0.6367, 0.6824, 0.4441], ["O", 0.4144, 0.0777, 0.8234], ["O", 0.2532, 0.6346, 0.066], ["O", 0.0827, 0.6945, 0.7948], ["Hf", 0.7971, 0.4521, 0.0291], ["O", 0.8179, 0.0961, 0.2292], ["O", 0.2223, 0.477, 0.8807], ["Hf", 0.4736, 0.3835, 0.0687], ["O", 0.5284, 0.7194, 0.2316], ["O", 0.8311, 0.2267, 0.454], ["Hf", 0.5907, 0.5381, 0.318], ["O", 0.8045, 0.7685, 0.9663], ["O", 0.0452, 0.2245, 0.3379], ["Hf", 0.6812, 0.8369, 0.3509], ["O", 0.2393, 0.1238, 0.6275], ["O", 0.2569, 0.3385, 0.3859], ["O", 0.4487, 0.4225, 0.6642], ["Hf", 0.9031, 0.1628, 0.0496], ["O", 0.6017, 0.1449, 0.3795], ["Hf", 0.328, 0.6212, 0.8923], ["Ti", 0.8584, 0.8374, 0.1095], ["O", 0.4078, 0.6227, 0.4306], ["O", 0.4739, 0.5157, 0.9269], ["O", 0.3531, 0.8729, 0.4935], ["O", 0.9488, 0.9769, 0.0717], ["O", 0.5698, 0.2628, 0.1564], ["Hf", 0.7716, 0.9422, 0.6649], ["O", 0.0194, 0.4235, 0.4816], ["O", 0.306, 0.8348, 0.1763], ["O", 0.4965, 0.0403, 0.0377], ["Hf", 0.3657, 0.2421, 0.7187], ["Hf", 0.3385, 0.4549, 0.5071], ["O", 0.4779, 0.7643, 0.9606], ["O", 0.6369, 0.9272, 0.8113], ["Hf", 0.4618, 0.0404, 0.4609], ["Hf", 0.9046, 0.3698, 0.3373], ["O", 0.952, 0.3388, 0.942], ["Hf", 0.9044, 0.6392, 0.8196], ["Ti", 0.171, 0.741, 0.6609], ["O", 0.4224, 0.4962, 0.2085], ["Hf", 0.1245, 0.255, 0.5246], ["O", 0.7197, 0.3454, 0.9014], ["O", 0.5818, 0.898, 0.5423], ["Hf", 0.1325, 0.9403, 0.1239], ["O", 0.2209, 0.2096, 0.86], ["O", 0.283, 0.0617, 0.1464], ["O", 0.8344, 0.7735, 0.2719], ["O", 0.9435, 0.1329, 0.8693], ["O", 0.1969, 0.5848, 0.5577], ["Hf", 0.0733, 0.5899, 0.1374], ["Hf", 0.2153, 0.2201, 0.236], ["O", 0.1887, 0.9865, 0.9364], ["Hf", 0.6041, 0.1075, 0.8631], ["O", 0.7343, 0.4315, 0.3863], ["Hf", 0.4819, 0.739, 0.564], ["O", 0.8564, 0.324, 0.1587], ["Hf", 0.6464, 0.2876, 0.4926], ["Hf", 0.8645, 0.2977, 0.7654], ["O", 0.7058, 0.3625, 0.656], ["Hf", 0.6328, 0.0974, 0.1876], ["Hf", 0.9166, 0.07, 0.3861], ["Hf", 0.0797, 0.0625, 0.7521], ["O", 0.7893, 0.7573, 0.7176], ["O", 0.0748, 0.9719, 0.3089], ["O", 0.8014, 0.9455, 0.4645], ["O", 0.9437, 0.5685, 0.0022], ["Hf", 0.6415, 0.7465, 0.8572], ["O", 0.9511, 0.5475, 0.2809], ["O", 0.0193, 0.2422, 0.6811], ["Hf", 0.3425, 0.6614, 0.2394], ["O", 0.0387, 0.7752, 0.1188], ["O", 0.4924, 0.1816, 0.5857], ["O", 0.174, 0.6249, 0.3063], ["O", 0.7193, 0.5729, 0.8832], ["Hf", 0.4825, 0.8711, 0.1159], ["O", 0.9085, 0.482, 0.7413], ["O", 0.6821, 0.8994, 0.1468], ["O", 0.7198, 0.1188, 0.0084], ["O", 0.3183, 0.2795, 0.0698], ["O", 0.1758, 0.9067, 0.6734], ["O", 0.0883, 0.1778, 0.0951], ["O", 0.5108, 0.404, 0.4254], ["Ti", 0.3133, 0.0979, 0.9689], ["O", 0.2378, 0.3545, 0.6305], ["O", 0.5244, 0.9589, 0.2943], ["O", 0.1306, 0.4106, 0.1437], ["O", 0.5634, 0.648, 0.7132], ["O", 0.7318, 0.1262, 0.7194]]}, "run_times": ["r²SCAN and HSE06 on the channel in our DFT code, 2 runs (3 to 12 atoms): 24 to 45 s each on 16 vCPUs (AMD EPYC, Intel Xeon).", "melt, quench and vibrations of the glass with PET-MAD, 6 runs (99 atoms): 1,401 to 1,451 s each on 4 vCPUs (AMD EPYC).", "r²SCAN relaxation of the glass in our DFT code, 6 runs (99 atoms): 182 to 562 s each on 16 vCPUs (AMD EPYC).", "levels of the glass in our DFT code, once with HSE06 and twice with dielectric-dependent PBE0, 6 runs (99 atoms): 435 to 839 s each on 16 vCPUs (AMD EPYC, Intel Xeon).", "melt and quench of the film with PET-MAD, 16 runs (132 atoms): 1,565 to 3,953 s each on 4 vCPUs (AMD EPYC).", "relaxation of the sheet on the film with PET-MAD and D3, 16 runs (168 atoms): 408 to 950 s each on 4 vCPUs (AMD EPYC).", "r²SCAN+rVV10 relaxation of the stack in our DFT code, 16 runs (168 atoms): 95 to 374 s each on 16 vCPUs (AMD EPYC, Intel Xeon)."]}